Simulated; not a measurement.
{"formula": "CaAuIn3", "space_group": "P2_1/m", "property": "electric field gradients and quadrupole couplings", "method": {"name": "r²SCAN", "program": "dft", "known_error": "These runs use's own PAW data, which differ from the ground state's."}, "notes": ["The gradients are for atoms at rest. Vzz is the tensor's principal value of largest size. A coupling is the size of eQVzz/h, for the isotope's tabulated quadrupole moment Q (Stone, IAEA, INDC(NDS)-0833, 2021). A site's number counts its element's sites in the structure's order.", "Spin–orbit coupling is left out, which can move the gradients at and beside Au and In. In our tests it moved some heavy elements' by next to nothing, and Bi's in Bi₂Se₃ by over half.", "At Ca, In1 and In2, a coarser mesh of k-points may change the gradient by up to a quarter, or by 0.04 × 10²¹ V/m² where it is small."], "caution": "Some of these results are doubtful; see the notes after them.", "structure": {"cell": {"a": 6.145, "b": 6.345, "c": 7.139, "beta": 114.7}, "sites": [["Ca", "2e", 0.0757, 0.25, 0.355], ["Au", "2e", 0.7013, 0.25, 0.5439], ["In", "2e", 0.1268, 0.25, 0.8734], ["In", "4f", 0.4749, 0.5104, 0.2068]], "relaxed_in": "r²SCAN", "starting_structure": "a calculated one from the Alexandria database"}, "values": {"sites": {"Ca": {"Vzz_1e21_V_per_m2": 1.82, "asymmetry": 0.9, "isotope": "43Ca", "quadrupole_coupling_size_MHz": 1.8, "highest_NQR_line_MHz": 0.352}, "Au": {"Vzz_1e21_V_per_m2": -12.9, "asymmetry": 0.75, "Vzz_axis": "at 17° to its shortest bond (to In)", "isotope": "197Au", "quadrupole_coupling_size_MHz": 170, "highest_NQR_line_MHz": 92.8}, "In1": {"Vzz_1e21_V_per_m2": -14.5, "asymmetry": 0.59, "isotope": "115In", "quadrupole_coupling_size_MHz": 271, "highest_NQR_line_MHz": 43.9}, "In2": {"Vzz_1e21_V_per_m2": -3.93, "asymmetry": 0.81, "isotope": "115In", "quadrupole_coupling_size_MHz": 73.3, "highest_NQR_line_MHz": 11.5}}}, "ground_state": {"method": "r²SCAN", "program": "dft", "energy_above_hull_meV_per_atom": 61, "magnetic_order": "none"}, "notes_on_the_results": {"notes": ["By Löwdin's projections in the DFT code, Au's d orbitals hold 9.64 electrons, and dxy + dx²−y² − (dxz + dyz)/2 − dz² is +0.03, with z along the axis of Vzz. These counts move charge from anions to cations, so they compare only between sites with like neighbours, and to about 0.03 electron. A positive imbalance makes Vzz more positive, but uneven p orbitals, which aren't counted, often outweigh it.", "The gradient at Au is less sure than the known error says. Those of linear gold(I) were 11 to 38% too small, and those of square-planar gold(III) up to 1.9 mm/s off, most of all where the measured one is near zero.", "Where the asymmetry is near 1, Vzz's sign and axis say little.", "The remaining notes are on the crystal's structure and ground state.", "Another structure of this formula, one built by analogy with a form of SrAuIn₃, in space group I4mm, lies 32 meV per atom below the crystal."]}, "run_times": {"this_property": ["r²SCAN single point with electric field gradients (10 atoms, 1,680 k-points): 47 s on 16 vCPUs (Intel Xeon).", "r²SCAN single point with electric field gradients on a coarser k-mesh as a check (10 atoms, 756 k-points): 59 s on 4 vCPUs (Intel Xeon).", "r²SCAN single point (10 atoms, 350 k-points): 20 s on 16 vCPUs (AMD EPYC).", "Together these used 22 vCPU-minutes."]}}